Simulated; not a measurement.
{"formula": "K2ZnSb(SH)S3", "space_group": "P-1", "property": "point defect", "of": {"defect": "Sb vacancy"}, "method": {"name": "HSE06 supercell at one k-point, with the atoms held where r²SCAN left them after a search in PBEsol, and corrected for its size", "program": "VASP 6.6.1, with our DFT code for the band gap and the permittivities, and pydefect 0.10.1 for the correction"}, "notes": ["Charges from +3 to −3 were calculated, in a supercell of 54 atoms whose images lie 10.6 Å apart. There, at one mean-value k-point, away from Γ, VASP relaxed 41 defect structures with PBEsol, and then, with r²SCAN, the best at each charge that the defect held. A relaxation stops, often at its first step in the second functional, once it is predicted to gain under 4 meV more in the first or 8 meV in the second, and that gain is counted. One that runs out of steps may have up to 50 meV left. The size correction (after Kumagai and Oba) uses a static permittivity of 6.4 to 9.7 by axis.", "The remaining notes are on the crystal's structure and ground state.", "The gap in r²SCAN is typically 20 to 30% too narrow, by our tests."], "caution": "Some of these results are doubtful; see the notes after them.", "values": {"host_band_gap_eV": 3.69, "stable_charges": [2, 1, -1, -3], "transition_levels": [{"charges": "+2/+1", "above_valence_band_eV": 0.0, "below_conduction_band_eV": 3.69}, {"charges": "+1/-1", "above_valence_band_eV": 2.13, "below_conduction_band_eV": 1.56}, {"charges": "-1/-3", "above_valence_band_eV": 2.22, "below_conduction_band_eV": 1.47}]}, "structure": {"cell": {"a": 7.101, "b": 7.383, "c": 8.703, "alpha": 78.2, "beta": 89.04, "gamma": 86.51}, "sites": [["K", "2i", 0.205, 0.154, 0.0563], ["K", "2i", 0.268, 0.8866, 0.5828], ["Zn", "2i", 0.2617, 0.6241, 0.2147], ["Sb", "2i", 0.2523, 0.395, 0.6188], ["H", "2i", 0.4009, 0.6319, 0.9069], ["S", "2i", 0.0062, 0.8049, 0.2948], ["S", "2i", 0.2192, 0.6129, 0.9501], ["S", "2i", 0.3041, 0.3216, 0.3589], ["S", "2i", 0.4956, 0.1804, 0.7573]], "relaxed_in": "r²SCAN", "starting_structure": "a calculated one from the Open Quantum Materials Database"}, "ground_state": {"method": "r²SCAN", "program": "our DFT code", "energy_above_hull_meV_per_atom": 0, "magnetic_order": "none"}, "notes_on_the_results": {"notes": ["VASP then ran HSE06 on seven of the defect's structures and on the perfect cell, with the atoms held. Those are the states that were stable in r²SCAN or might become so, and the hybrid hasn't tested any other charge. The valence-band top is the perfect cell's highest level, moved by r²SCAN's step from its k-point to the true top, and the gap of 3.7 eV is HSE06's by our DFT code. These values leave out spin–orbit coupling, which narrows the ground state's gap by 0.03 eV.", "As the Fermi level rises through the gap, the defect's charge goes from +2 to +1, then −1, then −3. (+2/+1) lies 0.00 eV above the valence-band top and 3.69 eV below the conduction-band bottom. (+1/−1) lies 2.13 eV above the valence-band top and 1.56 eV below the conduction-band bottom. It takes more than one electron at once (negative U), and there the charge 0 lies 0.54 eV higher. (−1/−3) lies 2.22 eV above the valence-band top and 1.47 eV below the conduction-band bottom. It takes more than one electron at once (negative U), and there the charge −2 lies 0.34 eV higher.", "Counting from the valence-band top, the study from r²SCAN's energies, in the same gap, has (+2/+1) at 0.05 eV; (+1/−1) at 2.05 eV; (−1/−3) at 2.10 eV.", "At a charge of −3, one K atom nearby moves 2.8 Å, into the empty site, and then has 6 S at 3.11 to 3.46 Å, 1 H at 3.25 Å and 2 Zn at 3.54 to 3.72 Å. At a charge of −1, one K atom nearby moves 2.6 Å towards the site, and then has 7 S at 3.16 to 3.82 Å, 1 H at 3.42 Å and 1 Zn at 3.50 Å, and two S have formed a bond of 2.10 Å. At a charge of +1, one S atom nearby moves 2.3 Å, into the empty site, and then has 2 S at 2.06 to 2.10 Å. At a charge of +2, with one unpaired electron and 86% of the atoms' spin on three S, one S atom nearby moves 3.4 Å, into the empty site, and then has 2 S at 2.00 Å.", "At a charge of +3 and −2 at least one starting structure didn't settle, or rearranged the whole cell, and is left out. At the higher charges, the vacancy's holes can bond the anions around it in many ways. So further starting structures brought those anions together, or moved one towards the empty site. The most promising new structures, if any, were also relaxed in r²SCAN, and count where it finds them clearly lower. A still lower one isn't ruled out. That near the valence-band top, and at so high a charge, (+2/+1) may not lie in the gap at all, given the error of the correction for the cell's size.", "At a charge of −3 it has in effect become K on Sb's site beside a vacancy of K. No barrier to that change was calculated, so a plain vacancy may persist, with other levels. Only the nearest neighbours are listed, so longer bonds may be left out.", "In the study in r²SCAN, the last hole at a charge of +2 is bound hardly more deeply, if at all, than one that traps itself in the perfect crystal, which gains perhaps 0.25 eV with its self-interaction avoided. So it may belong or pass to the host, and that charge may not be stable. HSE06 often makes so wide a gap too narrow, by a few tenths of an eV or, in the widest, by over 2 eV, so levels may lie further from one edge or both than is given, and one just inside the true gap may be missed."], "on_the_method": {"known_error": "This sort of defect wasn't checked systematically, but donors' levels deeper than 0.1 eV were 0.3 eV from measured ones on average, and anion vacancies' 0.5 eV."}}, "run_times": {"this_property": ["Our DFT code, r²SCAN single point (18 atoms, 24 k-points): 14 s on 4 vCPUs (AMD EPYC).", "Our DFT code, HSE06 single point with band energies (18 atoms, 18 k-points, bands at 5 k-points): 3.5 min on 16 vCPUs (AMD EPYC).", "Our DFT code, r²SCAN single point with band energies (18 atoms, 48 k-points, bands at 4 k-points): 6 s on 16 vCPUs (AMD EPYC).", "Our DFT code, r²SCAN DFPT Γ-point phonons, permittivity and Born charges with their ground state (18 atoms, 24 k-points, further k-points of its own for the field's response): 75 s on 16 vCPUs (AMD EPYC).", "pydefect, finite-size charge corrections, 51 runs: 2 to 3 s each on 4 vCPUs, summing to 1.9 min.", "Its runs, timed or not, include those on the perfect crystal, and the semilocal search for the defect's structures."]}}